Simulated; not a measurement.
{"material": "amorphous Zn₆₂In₂₄Ga₁₄ oxide", "nominal_atomic_percent": {"Ga": 6.39, "In": 10.96, "O": 54.34, "Zn": 28.31}, "how_its_cells_were_made": "The learned potential PET-MAD-S 1.6 cooled 6 melts of about 102 atoms (starting temperature 2700 to 3800 K) at 59 to 83 K/ps, with its pressure corrected to DFT's, to 45% of their starting temperature, and then to 300 K in a few ps. VASP, in r²SCAN+rVV10 without spin, then relaxed each glass's atoms and volume at 0 K. Springs kept the hot anions from pairing. So fast a quench leaves more disorder than a real glass has, and the composition may really crystallise or unmix.", "cell": "Number 5 of 6. One cell's values scatter about the glass's.", "atoms_in_the_cell": {"Ga": 7, "In": 11, "O": 55, "Zn": 28}, "structure": {"method": "A learned potential's quench, last relaxed in r²SCAN+rVV10 by our DFT code.", "cubic_cell_side_angstrom": 10.733, "positions_angstrom": {"Ga": [[2.33, 9.14, 2.97], [3.98, 2.83, 3.1], [8.26, 7.93, 4.32], [8.69, 2.35, 6.26], [9.63, 5.34, 6.3], [0.34, 8.19, 7.98], [4.84, 5.66, 2.32]], "In": [[0.28, 2.53, 8.47], [3.54, 2.74, 8.85], [6.82, 6.82, 6.79], [5.71, 9.42, 4.93], [8.79, 9.92, 7.25], [7.88, 8.3, 9.96], [5.45, 8.39, 1.79], [1.69, 3.74, 5.42], [10.02, 9.76, 2.39], [2.03, 5.74, 8.06], [2.49, 8.37, 10.59]], "O": [[10.07, 3.46, 6.75], [9.28, 8.27, 8.48], [5.76, 5.5, 5.54], [8.14, 5.28, 7.63], [1.88, 1.37, 9.31], [4.85, 7.15, 3.36], [7.59, 8.69, 5.93], [2.82, 5.43, 5.88], [3.87, 9.18, 9.28], [9.13, 3.87, 2.04], [1.95, 3.58, 7.6], [0.96, 10.33, 3.63], [0.96, 8.67, 1.48], [2.15, 7.8, 7.46], [2.89, 3.61, 10.61], [2.94, 1.61, 2.08], [10.27, 3.88, 9.82], [6.31, 7.4, 8.71], [8.56, 0.66, 2.78], [10.68, 9.15, 6.39], [1.06, 9.38, 9.32], [10.72, 6.19, 7.6], [0.06, 5.09, 4.78], [0.49, 2.35, 4.37], [3.94, 10.13, 3.83], [9.23, 6.38, 0.05], [4.09, 5.86, 8.4], [8.01, 3.1, 4.69], [5.62, 2.07, 2.58], [6.58, 4.5, 10.37], [1.58, 6.54, 10.08], [6.51, 4.85, 2.42], [2.08, 7.76, 4.18], [4.2, 6.45, 0.73], [5.18, 3.38, 7.75], [7.26, 10.18, 8.86], [7.67, 1.84, 0.32], [6.98, 8.91, 3.32], [0.25, 1.16, 1.09], [9.82, 0.8, 8.67], [9.04, 9.7, 0.5], [4.48, 0.88, 8.37], [6.81, 7.35, 0.71], [2.22, 10.72, 6.35], [3.49, 4.51, 2.68], [9.2, 0.67, 5.82], [3.48, 9.22, 1.51], [5.75, 10.28, 0.78], [5.89, 0.75, 5.34], [8.33, 6.21, 5.11], [4.79, 8.06, 6.15], [7.53, 2.25, 7.69], [9.78, 7.93, 3.36], [0.89, 5.64, 1.89], [3.45, 2.61, 4.85]], "Zn": [[3.6, 0.74, 5.24], [4.24, 7.82, 7.98], [9.81, 3.64, 3.81], [0.56, 6.6, 3.61], [0.11, 7.12, 0.75], [4.41, 0.32, 2.0], [7.5, 0.05, 1.23], [1.9, 2.05, 0.42], [4.46, 4.75, 6.68], [8.02, 1.24, 9.3], [6.93, 3.97, 8.53], [0.36, 0.26, 5.5], [10.48, 4.52, 0.84], [7.04, 4.79, 4.33], [10.57, 10.56, 10.21], [9.27, 2.05, 1.43], [2.6, 10.5, 8.32], [1.87, 8.79, 5.82], [9.5, 5.53, 9.06], [2.53, 5.28, 0.76], [5.42, 10.31, 9.5], [5.75, 1.59, 7.07], [7.71, 5.62, 1.01], [1.2, 1.4, 2.91], [7.11, 1.46, 3.9], [6.5, 3.18, 1.13], [5.39, 6.08, 9.92], [3.8, 6.79, 4.93]]}}, "density": {"method": "The volume that VASP's r²SCAN+rVV10 gave after the learned potential's quench.", "known_error": "It was 4% from the measured density (root mean square) in 45 oxide glasses and dense films.", "g_per_cm3": 5.99}, "thermal_conductivity": {"method": "Calculated by the harmonic theory of Allen and Feldman, in r²SCAN+rVV10 without spin, by our plane-wave PAW DFT code. That relaxed the cell's atoms again at its volume, to 0.003 eV/Å, and found its force constants by perturbation theory, at 500 eV and Γ. They were interpolated to 4×4×4 wavevectors, with the long-ranged forces of the Born charges. A mode's diffusivity sums its couplings to the others by the heat flux, and we gave that sum's delta function a Gaussian's standard deviation of 0.94 meV, which is four spacings of the lower half of the modes. The modes have Bose–Einstein statistics, and the structure is frozen at every temperature. Anharmonicity, the long free paths of sound waves, any electrons' heat and a film's interfaces are left out.", "known_error": "It usually reads low, and it failed its check on films. For about 55 bulk oxide glasses at room temperature, it gave a median 0.8 of the measured value, and 0.65 to 1.1 for eight in ten. About a quarter of those were measured as diffusivities, which we multiplied by our own heat capacities. For 19 oxide and nitride films the median was 0.8 too, but that range was 0.5 to 1.6, and it predicted the changes between one laboratory's films no better than assuming none. In–Zn and In–Ga–Zn oxides read 0.45 to 0.75, and no oxide of Hf or Zr could be checked. Other temperatures are nearly unchecked, and the cold values can be much lower still, as Si₃N₄'s was at 100 K.", "at_300_k_w_per_m_k": 0.821, "along_x_y_and_z_at_300_k_w_per_m_k": [0.856, 0.798, 0.81], "by_temperature_w_per_m_k": {"100 K": 0.484, "150 K": 0.624, "200 K": 0.717, "250 K": 0.779, "300 K": 0.821, "400 K": 0.872, "500 K": 0.898, "600 K": 0.914}}, "dielectric_response": {"method": "Perturbation theory in r²SCAN+rVV10 by our DFT code, on a shifted 2×2×2 mesh, with the ions' part from the harmonic modes at Γ. One soft mode can dominate that part in a cell.", "known_error": "These weren't themselves checked against measurements. In 356 oxide cells both constants were a median 2% above those of a method in VASP, whose static constant erred by about 25% against measured oxides. That one was 1.6 to 1.8 times too high for five of nine films with much La or Zr, and only 0.4 to 0.6 of the four highest measured constants, those of Nb₂O₅, SrTa₂O₆, LaLuO₃ and a bismuth borate.", "electronic_dielectric_constant": 4.29, "static_dielectric_constant": 14.0, "mean_born_charges_e": {"Ga": 2.88, "In": 3.21, "O": -2.09, "Zn": 2.12}}, "run_times": ["r²SCAN+rVV10 relaxation, perturbation theory with a field and Allen–Feldman sums in our DFT code (101 atoms): 615 s on 16 vCPUs (AMD EPYC)."]}